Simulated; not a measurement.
{"formula": "MnPd2Sn4", "space_group": "R-3m", "property": "relaxed structure and formation energy", "method": {"name": "r²SCAN", "program": "dft", "known_error": "On magnetic metals in our tests, it missed measured formation enthalpies by 0.08 eV per atom and volumes by 2% on average. Its competing phases and elements may have used any of our builds. Put on one zero, their energies agreed within 0.13 meV per atom in nine of ten, but about one magnetic run in fifty ended in another state."}, "notes": ["A learned potential took the relaxation's first steps, and DFT finished it. No distortion of lower symmetry was looked for, except any that an order of spins or orbitals brings, so the crystal may be unstable against one.", "The values with spin–orbit coupling rest on a further run, with no atom moved and the spins started along c. All the others leave it out.", "The hull is built from a list of measured and predicted phases of these elements, in the same method. Most of those were relaxed by a learned potential and then loosely by DFT, which in a few left the potential's cell as it was.", "In our tests the cohesive energies of 22 transition metals missed by 0.4 eV per atom on average, and a compound carries its elements' errors in proportion.", "The states at the Fermi level are averaged over about 0.1 eV.", "A label such as Sn1 counts that element's sites, in the structure's order.", "The formation energy is relative to antiferromagnetic δ-Mn (lower in r²SCAN than its usual form), fcc Pd (ferromagnetic in r²SCAN, unlike the real metal; the moments lower that metal by about 10 meV per Pd atom) and grey Sn.", "Our list of phases has no other structure of this formula, so none was compared.", "r²SCAN puts grey tin, the reference for Sn, about 0.1 eV per atom too far below white tin, the metal (against the real difference in Mehl et al., arXiv:2010.07168). So a metal's formation energy can be about 0.1 eV too high for each Sn atom, as our fit to measured intermetallics also finds, with a wide scatter. That changes its energy above the hull only where elemental Sn is a competing phase.", "r²SCAN can give a metal moments that are too large, or that the real one lacks, and can choose the wrong order."], "structure": {"cell": {"a": 4.356, "c": 27.633}, "sites": [["Mn", "3a", 0, 0, 0], ["Pd", "6c", 0, 0, 0.0962], ["Sn", "6c", 0, 0, 0.2005], ["Sn", "6c", 0, 0, 0.3846]], "relaxed_in": "r²SCAN", "before_relaxation": {"source": "a calculated one from the Alexandria database", "space_group": "R-3m", "cell": {"a": 4.34, "c": 28.039}, "sites": [["Mn", "3a", 0, 0, 0], ["Pd", "6c", 0, 0, 0.0946], ["Sn", "6c", 0, 0, 0.2001], ["Sn", "6c", 0, 0, 0.3802]]}}, "values": {"formation_energy_eV_per_atom": -0.298, "energy_above_hull_meV_per_atom": 12, "cohesive_energy_eV_per_atom": 3.79, "band_gap_eV": 0.0, "states_at_fermi_level_per_eV_per_atom": 0.35, "unenhanced_sommerfeld_coefficient_mJ_per_K2_per_mol_of_atoms": 0.83, "density_g_per_cm3": 8.15, "volume_Å3_per_atom": 21.62, "magnetic_order": "antiferromagnetic", "kind_of_order_is_decided_in_this_method": true, "net_moment_μB_per_formula_unit": 0.0, "formation_energy_with_spin_orbit_eV_per_atom": -0.294, "band_gap_with_spin_orbit_eV": 0.0, "states_at_fermi_level_with_spin_orbit_per_eV_per_atom": 0.36, "dimensions_of_bonding": 3, "is_polar": false, "nearest_neighbours_Å": {"Mn–Pd": 2.66, "Pd–Sn": 2.71}, "neighbours": {"Mn": "2 Pd at 2.66 Å and 6 Sn at 2.89 Å", "Pd": "1 Mn at 2.66 Å and 7 Sn (3 at 2.71, 3 at 2.81 and 1 at 2.88 Å)", "Sn1": "4 Pd (3 at 2.71 and 1 at 2.88 Å) and 6 Sn (3 at 3.14 and 3 at 3.38 Å)", "Sn2": "3 Pd at 2.81 Å, 3 Mn at 2.89 Å and 3 Sn at 3.38 Å"}, "lowest_mixture_of_other_formulas": [{"formula": "Mn4Pd5Sn4", "space_group": "Cm", "share_of_atoms": 0.464, "formation_energy_eV_per_atom": -0.433, "structure_is_from": "our own calculations"}, {"formula": "PdSn2", "space_group": "Fm-3m", "share_of_atoms": 0.321, "formation_energy_eV_per_atom": -0.338, "structure_is_by_analogy": true}, {"formula": "Sn", "share_of_atoms": 0.214}], "energy_above_that_mixture_meV_per_atom": 12}, "notes_on_the_results": {"notes": ["The PdSn₂ in the mixture lies 7 meV per atom below a measured form, which is in space group I4_1/acd (COD 1536200)."]}, "run_times": {"relaxation_and_ground_state": ["The learned potential PET-OMat, first guess at the structure, which DFT may not use (7 atoms): 7 s on 4 vCPUs (AMD EPYC).", "r²SCAN single point, 3 runs (spin-polarised): from 7 s (7 atoms, 64 k-points) to 21 s (14 atoms, 128 k-points, light settings) on 4 vCPUs (AMD EPYC), summing to 39 s.", "r²SCAN single point, 4 runs (spin-polarised): from 10 s (7 atoms, 722 k-points) to 18 s (14 atoms, 361 k-points) on 16 vCPUs (AMD EPYC), summing to 57 s.", "r²SCAN relaxation, 2 runs (spin-polarised): 14 s (7 atoms, 338 k-points, 5 steps) and 31 s (14 atoms, 361 k-points, 4 steps) on 16 vCPUs (AMD EPYC).", "r²SCAN single point with band energies (14 atoms, 361 k-points, bands at 88 k-points, spin-polarised): 28 s on 16 vCPUs (AMD EPYC).", "r²SCAN single point with density of states (14 atoms, 100 k-points, 800-point k-mesh for the density of states, spin-polarised): 18 s on 16 vCPUs (AMD EPYC).", "r²SCAN+SOC single point with density of states (14 atoms, 100 k-points, 800-point k-mesh for the density of states): 58 s on 16 vCPUs (AMD EPYC).", "Together these used 58 vCPU-minutes."]}}